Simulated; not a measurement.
{"formula": "Sr2Au2Ge", "space_group": "C2/m", "property": "relaxed structure and formation energy", "method": {"name": "r²SCAN", "program": "dft", "known_error": "On alloys and other crystals with few anions or none in our tests, it missed measured formation enthalpies by 0.05 eV per atom and volumes by 1.5% on average. Its competing phases and elements may have used any of our builds. Put on one zero, their energies agreed within 0.13 meV per atom in nine of ten, but about one magnetic run in fifty ended in another state."}, "notes": ["A learned potential took the relaxation's first steps, and DFT finished it. No distortion of lower symmetry was looked for, except any that an order of spins or orbitals brings, so the crystal may be unstable against one.", "The values with spin–orbit coupling rest on a further run, with no atom moved. All the others leave it out.", "The hull is built from a list of measured and predicted phases of these elements, in the same method. Most of those were relaxed by a learned potential and then loosely by DFT, which in a few left the potential's cell as it was.", "In our tests the cohesive energies of 22 transition metals missed by 0.4 eV per atom on average, and a compound carries its elements' errors in proportion.", "The states at the Fermi level are averaged over about 0.1 eV.", "A label such as Sr1 counts that element's sites, in the structure's order.", "The formation energy is relative to fcc Sr (ferromagnetic in r²SCAN, unlike the real metal; the moments lower that metal by about 8 meV per Sr atom), fcc Au and diamond Ge.", "Our list of phases has no other structure of this formula, so none was compared."], "values": {"formation_energy_eV_per_atom": -0.739, "energy_above_hull_meV_per_atom": 41, "cohesive_energy_eV_per_atom": 3.6, "band_gap_eV": 0.0, "states_at_fermi_level_per_eV_per_atom": 0.43, "unenhanced_sommerfeld_coefficient_mJ_per_K2_per_mol_of_atoms": 1.01, "density_g_per_cm3": 7.78, "volume_Å3_per_atom": 27.41, "magnetic_order": "none", "formation_energy_with_spin_orbit_eV_per_atom": -0.745, "band_gap_with_spin_orbit_eV": 0.0, "states_at_fermi_level_with_spin_orbit_per_eV_per_atom": 0.43, "dimensions_of_bonding": 3, "is_polar": false, "nearest_neighbours_Å": {"Au–Ge": 2.53, "Sr–Au": 3.23}, "neighbours": {"Sr1": "6 Au at 3.23 to 3.34 Å, 2 Ge at 3.28 Å and 3 Sr (1 at 3.95 and 2 at 4.00 Å)", "Sr2": "7 Au (1 at 3.31, 4 at 3.37 and 2 at 3.55 Å) and 4 Ge (1 at 3.35, 2 at 3.37 and 1 at 3.40 Å)", "Au1": "2 Ge at 2.53 Å, 1 Au at 2.75 Å and 6 Sr (1 at 3.23, 1 at 3.31 and 4 at 3.37 Å)", "Au2": "1 Ge at 2.70 Å, 1 Au at 3.05 Å and 7 Sr at 3.30 to 3.55 Å", "Ge": "3 Au (2 at 2.53 and 1 at 2.70 Å) and 6 Sr at 3.28 to 3.40 Å"}, "lowest_mixture_of_other_formulas": [{"formula": "SrAuGe", "space_group": "Imm2", "share_of_atoms": 0.6, "formation_energy_eV_per_atom": -0.752, "structure_is_from": "our own calculations"}, {"formula": "SrAu", "space_group": "P2_1/m", "share_of_atoms": 0.4, "formation_energy_eV_per_atom": -0.822, "structure_is_from": "the Materials Project"}], "energy_above_that_mixture_meV_per_atom": 41}, "structure": {"cell": {"a": 11.586, "b": 4.428, "c": 11.834, "beta": 115.45}, "sites": [["Sr", "4i", 0.0968, 0, 0.3977], ["Sr", "4i", 0.3043, 0, 0.8661], ["Au", "4i", 0.0377, 0, 0.9043], ["Au", "4i", 0.3744, 0, 0.3817], ["Ge", "4i", 0.4325, 0, 0.1841]], "relaxed_in": "r²SCAN", "before_relaxation": {"source": "a calculated one from the Alexandria database", "space_group": "C2/m", "cell": {"a": 11.654, "b": 4.492, "c": 11.922, "beta": 115.92}, "sites": [["Sr", "4i", 0.096, 0, 0.3975], ["Sr", "4i", 0.306, 0, 0.8649], ["Au", "4i", 0.0405, 0, 0.9055], ["Au", "4i", 0.3738, 0, 0.382], ["Ge", "4i", 0.4304, 0, 0.1841]]}}, "notes_on_the_results": {"notes": ["No lower state came from starting with parallel spins."]}, "run_times": {"relaxation_and_ground_state": ["The learned potential PET-MAD, first guess at the structure, which DFT may not use (10 atoms): 14 s on 4 vCPUs (Intel Xeon).", "r²SCAN single point, 2 runs (10 atoms): 15 s (135 k-points, light settings) and 23 s (40 k-points, spin-polarised) on 4 vCPUs (AMD EPYC).", "r²SCAN single point, 3 runs (10 atoms): from 11 s (135 k-points, spin-polarised, light settings) to 18 s (400 k-points) on 16 vCPUs (AMD EPYC), summing to 41 s.", "r²SCAN relaxation (10 atoms, 180 k-points, 6 steps): 25 s on 16 vCPUs (AMD EPYC).", "r²SCAN single point with band energies (10 atoms, 200 k-points, bands at 278 k-points): 37 s on 16 vCPUs (AMD EPYC).", "r²SCAN single point with density of states (10 atoms, 100 k-points, 800-point k-mesh for the density of states): 18 s on 16 vCPUs (AMD EPYC).", "r²SCAN+SOC single point with density of states (10 atoms, 100 k-points, 800-point k-mesh for the density of states): 50 s on 16 vCPUs (AMD EPYC).", "Together these used 49 vCPU-minutes."]}}